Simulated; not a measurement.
{"series": "Hf0.5Zr0.5O2 with 2 Er on cation sites and 1 anion vacancy, in a cell of 32 formula units, as a (111) film", "what_changes": "the strain", "about": "These values are gathered from the members' own records, and the series may have further members that aren't given here. A pair of members is compared in the methods that have both. The methods disagree on it if two put it in opposite orders, each by more than any stated margin, and it's otherwise too close to tell if one is within that margin. Signs are counted likewise. A percentage is null where the mean size is within the margin. Agreement between methods doesn't show that they're right.", "quantities": [{"quantity": "the monoclinic (P2₁/c) phase's energy over that of the polar phase in the film's named orientation, in meV per formula unit"}, {"quantity": "the tetragonal (P4₂/nmc) phase's energy over that of the polar phase in the film's named orientation, in meV per formula unit"}, {"quantity": "the best-oriented polar phase's energy over that of the polar phase in the film's named orientation, in meV per formula unit"}, {"quantity": "the polar phase's gap, in eV", "methods_and_checks": ["DFT, from structures that the learned potential PET-MAD proposed. Each semilocal functional has its own relaxations, and any other method is a single point on those of r²SCAN+rVV10. A film is a bulk cell, strained from its own composition's stress-free polar phase. The gap counts a defect's level. The nearest checks against measurements follow. The HSE06 gap, against a film of Hf0.5Zr0.5O2: 6% too high on 1 value (mark 10%). This met our marks."], "agreement": {"margin": 0.03, "all methods": {"on_each_pair's_order": {"agree": 2, "disagree": 0, "too_close_to_tell": 1}}, "r²SCAN against r²SCAN+rVV10": {"on_each_pair's_order": {"agree": 2, "disagree": 0, "too_close_to_tell": 1}, "mean_difference": 0.0767, "mean_absolute_difference_as_percent_of_the_mean_size": 2.0}, "PBEsol against r²SCAN+rVV10": {"on_each_pair's_order": {"agree": 2, "disagree": 0, "too_close_to_tell": 1}, "mean_difference": -0.397, "mean_absolute_difference_as_percent_of_the_mean_size": 10.5}, "LDA against r²SCAN+rVV10": {"on_each_pair's_order": {"agree": 2, "disagree": 0, "too_close_to_tell": 1}, "mean_difference": -0.427, "mean_absolute_difference_as_percent_of_the_mean_size": 11.3}, "HSE06 against r²SCAN+rVV10": {"on_each_pair's_order": {"agree": 2, "disagree": 0, "too_close_to_tell": 1}, "mean_difference": 1.11, "mean_absolute_difference_as_percent_of_the_mean_size": 29.4}}}, {"quantity": "the barrier to uniform reversal by the tetragonal structure, in meV per formula unit"}, {"quantity": "the barrier to uniform reversal across the cation planes, in meV per formula unit"}, {"quantity": "the barrier on the lowest free path found, in meV per formula unit"}, {"quantity": "the polarisation that reverses by the tetragonal structure, in μC/cm²", "methods_and_checks": ["DFT, from structures that the learned potential PET-MAD proposed. Each semilocal functional has its own relaxations, and any other method is a single point on those of r²SCAN+rVV10. A film is a bulk cell, strained from its own composition's stress-free polar phase. The nearest checks against measurements follow, for r²SCAN+rVV10. The polarisation by the tetragonal route, against spontaneous ones inferred from Y-doped HfO2 films: 12% off on 3 values (mark 20%). This met our marks. That polarisation, against √3 times the remanent one of (111) HfO2 films with Ce, Y or Zr: 2.1 times as large on 5 values (mark 20%); the changes are 46% off; 2 of 2 go the right way. This missed our marks. A remanent value counts only the part of a film that is polar and switches."], "agreement": {"margin": 0.3, "all methods": {"on_each_pair's_order": {"agree": 3, "disagree": 0}}, "r²SCAN against r²SCAN+rVV10": {"on_each_pair's_order": {"agree": 3, "disagree": 0}, "mean_difference": -1.83, "mean_absolute_difference_as_percent_of_the_mean_size": 3.8}, "PBEsol against r²SCAN+rVV10": {"on_each_pair's_order": {"agree": 3, "disagree": 0}, "mean_absolute_difference_as_percent_of_the_mean_size": 1.2}, "LDA against r²SCAN+rVV10": {"on_each_pair's_order": {"agree": 3, "disagree": 0}, "mean_difference": 2.53, "mean_absolute_difference_as_percent_of_the_mean_size": 5.3}}}, {"quantity": "the polarisation that reverses across the cation planes, in μC/cm²", "methods_and_checks": ["DFT, from structures that the learned potential PET-MAD proposed. Each semilocal functional has its own relaxations, and any other method is a single point on those of r²SCAN+rVV10. A film is a bulk cell, strained from its own composition's stress-free polar phase. The nearest checks against measurements follow, for r²SCAN+rVV10. The polarisation by the tetragonal route, against spontaneous ones inferred from Y-doped HfO2 films: 12% off on 3 values (mark 20%). This met our marks. That polarisation, against √3 times the remanent one of (111) HfO2 films with Ce, Y or Zr: 2.1 times as large on 5 values (mark 20%); the changes are 46% off; 2 of 2 go the right way. This missed our marks. A remanent value counts only the part of a film that is polar and switches."], "agreement": {"margin": 0.3, "all methods": {"on_each_pair's_order": {"agree": 3, "disagree": 0}}, "r²SCAN against r²SCAN+rVV10": {"on_each_pair's_order": {"agree": 3, "disagree": 0}, "mean_difference": 1.3, "mean_absolute_difference_as_percent_of_the_mean_size": 1.9}, "PBEsol against r²SCAN+rVV10": {"on_each_pair's_order": {"agree": 3, "disagree": 0}, "mean_difference": -0.133, "mean_absolute_difference_as_percent_of_the_mean_size": 0.2}, "LDA against r²SCAN+rVV10": {"on_each_pair's_order": {"agree": 3, "disagree": 0}, "mean_difference": -0.167, "mean_absolute_difference_as_percent_of_the_mean_size": 0.3}}}]}